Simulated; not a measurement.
{"subject": "A step of wet etching: the Ge–Ge bond of GeF₃–GeH₃, attacked in water by water, with 3 further water molecules", "context": "The cluster is a free molecule that stands for one site of germanium, with no lattice to hold it. The etchant is met in rinses and every aqueous bath. Clusters and etchants are crossed systematically, so this needn't be a workable etch, and one step's rate isn't a film's etch rate.", "cluster_smiles": "[F][Ge:1]([F])([F])[GeH3:2]", "etchant_smiles": "[OH2:3]", "numbered_atoms": "1 is the centre, 2 leaves it, and 3 or an atom like it attacks. Protons on N, O, S and halogens are free to move, so the names are of the starting forms.", "total_charge": 0, "method": {"search": "A learned potential (OrbMol-v2), with a correction for the solvent that we fitted to DFT, searched at random for the complexes, intermediates and saddles, with protons passing directly or by way of the other molecules. It kept only paths on which the named etchant breaks the named bond, though a water may bind the centre too, and which leave the cluster's other bonds whole. So an attack by another of the molecules, on another bond or on a capping group may be faster. Most of that search ran on a quicker network that we taught to copy the potential, which then refined the lowest. All structures are closed shells, so no path by way of radicals, or of the solid's own electrons and holes, was searched.", "structures_and_vibrations": "B3LYP-D4 in PySCF, in a C-PCM continuum of water with SMD's radii (but at least 2 Å for metals), then converged the lowest candidates, followed each saddle downhill to both its ends by relaxations in short steps, and gave the vibrations, by differences of its forces. Its basis is def2-SVP on H to F, and def2-TZVP on heavier atoms without the main groups' f functions, with diffuse functions on N, chalcogens and halogens. Every structure, vibration and energy here is from DFT or beyond. ", "energies": "Final energies are single points by PySCF, in the def2-TZVPD basis with density fitting, in SMD's continuum of water at 25 °C, with SMD18's radii for Br and I and at least 2 Å for each metal. Elements past Kr have def2's scalar-relativistic core potentials, and there is no other relativity, no spin–orbit coupling and no counterpoise correction. The second continuum is C-PCM, with 1.2 times the van der Waals radii (1.32 Å for H, and at least 2.4 Å for metals) and no surface tensions. The values in a vacuum are on the same structures. There most ions with two or more negative charges don't bind their last electrons, which only the basis holds in. CCSD(T) is a composite estimate of its basis limit in a vacuum, with ωB97M-V's solvation energy added: Hartree–Fock in quadruple zeta, MP2's correlation extrapolated from triple and quadruple zeta (both by PySCF), and Psi4's DLPNO-CCSD(T) less its local MP2 in triple zeta, with its normal cut-offs, but for a tight one on pairs and looser ones on triples. The bases are jun-cc-pV(n+d)Z for H, B to F and Al to Cl, cc-pwCVnZ for the d block, and aug-cc-pwCVnZ less its highest diffuse shell for the heavier p block, with core potentials from Cu on. The d block's outer cores and the heavier p block's d shells are correlated, and other cores are frozen. On 14 small reactions of ours, the local approximation was 0.014 eV (0.6% of their mean size) from canonical CCSD(T) on average, and at most 0.04 eV (3%), and bound every complex a little too weakly.", "charges_and_bond_orders": "Charges, Wiberg's bond orders (both in intrinsic atomic orbitals) and frontier levels are ωB97M-V's in SMD. Atoms are numbered by their lines in that point's own structure, and angles are in degrees.", "free_energies": "A free energy adds to each method's energy the zero-point and thermal terms of a rigid rotor and harmonic oscillator, with Grimme's free-rotor entropy for soft modes, at 1 mol/L. Each state is the lowest arrangement that was found for it, with no symmetry number or entropy of conformers, so values are for one bond. Changes of conformer and of hydrogen bonds, the moves of protons away from an intermediate's centre or within the reactants' and products' complexes, and a metal's uptake of water are all taken to be fast.", "barriers_and_rates": "The barrier is the largest rise in free energy along the path, from the separate reactants, their complex, or any intermediate that is reached before that rise's top. B3LYP-D4, with estimated thermal terms, judges which minima off the path are so reached. But where such a minimum seemed deep enough to raise the barrier, and its way in lay within about 30 kJ/mol of that top, ωB97M-V at 25 °C settles it for all methods. Every method's barrier is along the path that is lowest by ωB97M-V, which needn't be its own lowest. Rates are Eyring's, with no tunnelling or recrossing. The continuum is that of pure water at 25 °C at every temperature, which is a rough stand-in for a hot or concentrated bath, and its own entropy is counted in the energy. Bringing molecules together costs a gas's entropy here, so a barrier from the separate reactants probably grows too fast with temperature, by roughly 15 kJ/mol in 100 K, and these rates give no reliable activation energy."}, "known_errors": "These calculations missed their check against measurements, in every method. On 31 measured rates of molecules in water, ωB97M-V's barriers are 13 kJ/mol (17%) off on average, which is over a hundredfold in rate. It orders 49 of 53 clearly different pairs of molecules' rates rightly, but its differences are about as far off as the measured ones are large. Against 19 etch rates of Si, Ge and their compounds, each taken as one site's barrier, it's 27 kJ/mol (30%) off, and orders only 16 of 21 clear pairs rightly, so it doesn't predict selectivities. Its 22 activation energies are 30 kJ/mol (51%) too low on average. No molecule tested an oxidation, fluoride's attack on Si, or any bond of Si or Ge but Si–O, and nothing tested HfO₂, ZrO₂, a low-k film or any III–V compound but AlN. For bonds of Ge, ωB97M-V rightly makes SiGe slower than Si in TMAH, but with a barrier 40 kJ/mol (46%) too high. That of Ge in H₂O₂ is 57 (83%) too high, which wrongly makes it slower than Si there, though it really etches far faster. In our own tests, three new searches in place of the one, with an earlier and less thorough way of following them up, moved 102 barriers by 4 kJ/mol (6%) on average, 13 of them by over 10, and by at most 26. Converging and vibrating the structures again in a triple-zeta basis on every atom moved 21 smaller cases' barriers by 1.2 kJ/mol (1.4%) on average, and by at most 4. The forces leave out the grid's response. Adding it, on a finer grid, moved 34 structures' free energies by 0.3 kJ/mol on average (0.4% of a typical barrier), and by at most 3.", "separate_reactants": {"about": "The zero of every level is the cluster alone at 1 mol/L, and the etchant together with its waters at 13.8 mol/L, which is pure water's 55.3 shared among such clusters, each in the continuum.", "cluster": {"centre": "Ge2", "centre's_charge": 1.5, "centre's_neighbours": [{"atoms": "Ge2–Ge5", "group": "GeH₃, which leaves", "length_ang": 2.462, "bond_order": 0.89, "charge": 0.37}, {"atoms": "Ge2–F1", "group": "F", "length_ang": 1.772, "bond_order": 0.64, "charge": -0.58, "hydrogen_bonds_accepted": 0, "angle_from_the_leaving_atom": 118}, {"atoms": "Ge2–F3", "group": "F", "length_ang": 1.772, "bond_order": 0.64, "charge": -0.58, "hydrogen_bonds_accepted": 0, "angle_from_the_leaving_atom": 118}, {"atoms": "Ge2–F4", "group": "F", "length_ang": 1.772, "bond_order": 0.64, "charge": -0.58, "hydrogen_bonds_accepted": 0, "angle_from_the_leaving_atom": 118}], "highest_filled_eV": -11.24, "lowest_empty_eV": 0.566}, "etchant_with_its_waters": {"molecules": "4 H₂O", "highest_filled_eV": -11.552}}, "mechanism": "associative: the centre takes a new group, and the bond breaks afterwards", "lowest_path_found": [{"point": "the reactants' complex", "molecules": "Ge₂H₃F₃ + 4 H₂O", "free_energy_at_25_C_kJ_per_mol": {"ωB97M-V": 26.1, "PBE0-D3(BJ)": 24.3, "r²SCAN-D4": 23.9, "LC-ωPBE-D3(BJ)": 28.3, "ωB97M-V in C-PCM": 37.2}, "energy_without_thermal_terms_by_ωB97M-V_kJ_per_mol": -21.3, "centre": "Ge2", "centre's_charge": 1.48, "centre's_neighbours": [{"atoms": "Ge2–Ge5", "group": "GeH₃, which leaves", "length_ang": 2.468, "bond_order": 0.88, "charge": 0.38}, {"atoms": "Ge2–F1", "group": "F", "length_ang": 1.779, "bond_order": 0.62, "charge": -0.56, "hydrogen_bonds_accepted": 1, "angle_from_the_leaving_atom": 118}, {"atoms": "Ge2–F3", "group": "F", "length_ang": 1.779, "bond_order": 0.62, "charge": -0.56, "hydrogen_bonds_accepted": 1, "angle_from_the_leaving_atom": 118}, {"atoms": "Ge2–F4", "group": "F", "length_ang": 1.769, "bond_order": 0.65, "charge": -0.57, "hydrogen_bonds_accepted": 0, "angle_from_the_leaving_atom": 119}]}, {"point": "held point 1", "what": "No lower saddle was found for this part, in which Ge2–O8 forms. In its place this is the structure relaxed with Ge2–O8 held apart, from which DFT falls to the bonded side when it's let go.", "force_left_on_that_bond_eV_per_ang": 0.0, "free_energy_at_25_C_kJ_per_mol": {"ωB97M-V": 27.0, "PBE0-D3(BJ)": 27.8, "r²SCAN-D4": 25.0, "LC-ωPBE-D3(BJ)": 31.1, "ωB97M-V in C-PCM": 27.1}, "energy_without_thermal_terms_by_ωB97M-V_kJ_per_mol": -18.1, "centre": "Ge2", "centre's_charge": 1.48, "centre's_neighbours": [{"atoms": "Ge2–Ge5", "group": "GeH₃, which leaves", "length_ang": 2.466, "bond_order": 0.88, "charge": 0.38}, {"atoms": "Ge2–F1", "group": "F", "length_ang": 1.778, "bond_order": 0.62, "charge": -0.56, "hydrogen_bonds_accepted": 1, "angle_from_the_leaving_atom": 120}, {"atoms": "Ge2–F3", "group": "F", "length_ang": 1.778, "bond_order": 0.62, "charge": -0.56, "hydrogen_bonds_accepted": 1, "angle_from_the_leaving_atom": 119}, {"atoms": "Ge2–F4", "group": "F", "length_ang": 1.772, "bond_order": 0.64, "charge": -0.57, "hydrogen_bonds_accepted": 0, "angle_from_the_leaving_atom": 117}, {"atoms": "Ge2–O8", "group": "OH₂", "length_ang": 3.46, "bond_order": 0, "charge": -0.78, "hydrogen_bonds_accepted": 1, "angle_from_the_leaving_atom": 66}], "other_imaginary_modes_counted_as_real_per_cm": ["10i"]}, {"point": "intermediate 1", "what": "an adduct", "molecules": "Ge₂H₅OF₃ + 3 H₂O", "free_energy_at_25_C_kJ_per_mol": {"ωB97M-V": 10.2, "PBE0-D3(BJ)": 11.7, "r²SCAN-D4": 3.9, "LC-ωPBE-D3(BJ)": 10.3, "ωB97M-V in C-PCM": 7.3}, "energy_without_thermal_terms_by_ωB97M-V_kJ_per_mol": -32.4, "centre": "Ge2", "centre's_charge": 1.45, "centre's_neighbours": [{"atoms": "Ge2–Ge5", "group": "GeH₃, which leaves", "length_ang": 2.447, "bond_order": 0.9, "charge": 0.3}, {"atoms": "Ge2–F1", "group": "F", "length_ang": 1.804, "bond_order": 0.57, "charge": -0.57, "hydrogen_bonds_accepted": 1, "angle_from_the_leaving_atom": 124}, {"atoms": "Ge2–F3", "group": "F", "length_ang": 1.783, "bond_order": 0.61, "charge": -0.58, "hydrogen_bonds_accepted": 0, "angle_from_the_leaving_atom": 129}, {"atoms": "Ge2–F4", "group": "F", "length_ang": 1.848, "bond_order": 0.52, "charge": -0.64, "hydrogen_bonds_accepted": 0, "angle_from_the_leaving_atom": 97}, {"atoms": "Ge2–O6", "group": "OH₂", "length_ang": 2.09, "bond_order": 0.37, "charge": -0.72, "hydrogen_bonds_accepted": 0, "angle_from_the_leaving_atom": 93}], "imaginary_modes_counted_as_real_per_cm": ["22i"]}, {"point": "saddle 1", "what": "Between the two ends of its descents, Ge2–O6 forms.", "unstable_mode_per_cm": "42i", "that_mode_mostly_changes": ["Ge2–O6"], "free_energy_at_25_C_kJ_per_mol": {"ωB97M-V": 25.8, "PBE0-D3(BJ)": 33.0, "r²SCAN-D4": 22.4, "LC-ωPBE-D3(BJ)": 30.8, "ωB97M-V in C-PCM": 16.8}, "energy_without_thermal_terms_by_ωB97M-V_kJ_per_mol": -21.0, "note": "By ωB97M-V, with the thermal terms, it lies under a neighbouring minimum, and so is no barrier from that side.", "centre": "Ge2", "centre's_charge": 1.43, "centre's_neighbours": [{"atoms": "Ge2–Ge5", "group": "GeH₃, which leaves", "length_ang": 2.442, "bond_order": 0.9, "charge": 0.32}, {"atoms": "Ge2–F1", "group": "F", "length_ang": 1.789, "bond_order": 0.6, "charge": -0.58, "hydrogen_bonds_accepted": 0, "angle_from_the_leaving_atom": 150}, {"atoms": "Ge2–F3", "group": "F", "length_ang": 1.807, "bond_order": 0.57, "charge": -0.61, "hydrogen_bonds_accepted": 0, "angle_from_the_leaving_atom": 109}, {"atoms": "Ge2–F4", "group": "F", "length_ang": 1.83, "bond_order": 0.54, "charge": -0.63, "hydrogen_bonds_accepted": 0, "angle_from_the_leaving_atom": 102}, {"atoms": "Ge2–O6", "group": "OH₂", "length_ang": 2.561, "bond_order": 0.15, "charge": -0.77, "hydrogen_bonds_accepted": 0, "angle_from_the_leaving_atom": 81}, {"atoms": "Ge2–O8", "group": "OH₂", "length_ang": 2.263, "bond_order": 0.27, "charge": -0.73, "hydrogen_bonds_accepted": 0, "angle_from_the_leaving_atom": 86}]}, {"point": "intermediate 2", "what": "an adduct", "molecules": "Ge₂H₇O₂F₃ + 2 H₂O", "free_energy_at_25_C_kJ_per_mol": {"ωB97M-V": 29.0, "PBE0-D3(BJ)": 36.6, "r²SCAN-D4": 22.2, "LC-ωPBE-D3(BJ)": 34.9, "ωB97M-V in C-PCM": 20.1}, "energy_without_thermal_terms_by_ωB97M-V_kJ_per_mol": -23.3, "centre": "Ge2", "centre's_charge": 1.43, "centre's_neighbours": [{"atoms": "Ge2–Ge5", "group": "GeH₃, which leaves", "length_ang": 2.448, "bond_order": 0.9, "charge": 0.28}, {"atoms": "Ge2–F1", "group": "F", "length_ang": 1.836, "bond_order": 0.53, "charge": -0.63, "hydrogen_bonds_accepted": 0, "angle_from_the_leaving_atom": 100}, {"atoms": "Ge2–F3", "group": "F", "length_ang": 1.826, "bond_order": 0.54, "charge": -0.63, "hydrogen_bonds_accepted": 0, "angle_from_the_leaving_atom": 103}, {"atoms": "Ge2–F4", "group": "F", "length_ang": 1.822, "bond_order": 0.55, "charge": -0.59, "hydrogen_bonds_accepted": 1, "angle_from_the_leaving_atom": 163}, {"atoms": "Ge2–O6", "group": "OH₂", "length_ang": 2.27, "bond_order": 0.26, "charge": -0.72, "hydrogen_bonds_accepted": 0, "angle_from_the_leaving_atom": 86}, {"atoms": "Ge2–O8", "group": "OH₂", "length_ang": 2.191, "bond_order": 0.31, "charge": -0.72, "hydrogen_bonds_accepted": 0, "angle_from_the_leaving_atom": 88}]}, {"point": "saddle 2", "what": "Between the two ends of its descents, Ge2–Ge5 breaks, H13 moves from O6 to O9 and H17 moves from O8 to Ge5.", "unstable_mode_per_cm": "122i", "that_mode_mostly_changes": ["Ge5–H17"], "free_energy_at_25_C_kJ_per_mol": {"ωB97M-V": 189.7, "PBE0-D3(BJ)": 186.6, "r²SCAN-D4": 165.2, "LC-ωPBE-D3(BJ)": 198.1, "ωB97M-V in C-PCM": 195.4}, "energy_without_thermal_terms_by_ωB97M-V_kJ_per_mol": 140.3, "centre": "Ge2", "centre's_charge": 1.86, "centre's_neighbours": [{"atoms": "Ge2–Ge5", "group": "GeH₃, which leaves", "length_ang": 3.564, "bond_order": 0.09, "charge": -0.31}, {"atoms": "Ge2–F1", "group": "F", "length_ang": 1.799, "bond_order": 0.57, "charge": -0.6, "hydrogen_bonds_accepted": 0, "angle_from_the_leaving_atom": 84}, {"atoms": "Ge2–F3", "group": "F", "length_ang": 1.78, "bond_order": 0.61, "charge": -0.57, "hydrogen_bonds_accepted": 0, "angle_from_the_leaving_atom": 81}, {"atoms": "Ge2–F4", "group": "F", "length_ang": 1.802, "bond_order": 0.56, "charge": -0.61, "hydrogen_bonds_accepted": 0, "angle_from_the_leaving_atom": 84}, {"atoms": "Ge2–O6", "group": "OH", "length_ang": 1.8, "bond_order": 0.69, "charge": -0.8, "hydrogen_bonds_accepted": 1, "angle_from_the_leaving_atom": 168}, {"atoms": "Ge2–O8", "group": "OH₂", "length_ang": 1.921, "bond_order": 0.5, "charge": -0.68, "hydrogen_bonds_accepted": 0, "angle_from_the_leaving_atom": 62}], "other_changing_bonds": [{"atoms": "Ge5–H17", "length_ang": 2.145, "bond_order": 0.26}, {"atoms": "O6–H13", "length_ang": 1.496, "bond_order": 0.2}, {"atoms": "O8–H17", "length_ang": 1.057, "bond_order": 0.59}, {"atoms": "O9–H13", "length_ang": 1.041, "bond_order": 0.62}], "other_imaginary_modes_counted_as_real_per_cm": ["31i"]}, {"point": "the products' complex", "molecules": "GeH₅O₃F₃ + GeH₄ + H₂O", "free_energy_at_25_C_kJ_per_mol": {"ωB97M-V": 20.3, "PBE0-D3(BJ)": 38.7, "r²SCAN-D4": 11.3, "LC-ωPBE-D3(BJ)": 20.7, "ωB97M-V in C-PCM": 18.7}, "energy_without_thermal_terms_by_ωB97M-V_kJ_per_mol": -21.5, "centre": "Ge2", "centre's_charge": 1.83, "centre's_neighbours": [{"atoms": "Ge2–Ge5", "group": "GeH₄, which leaves", "length_ang": 4.599, "bond_order": 0, "charge": 0.4}, {"atoms": "Ge2–F1", "group": "F", "length_ang": 1.812, "bond_order": 0.54, "charge": -0.62, "hydrogen_bonds_accepted": 0}, {"atoms": "Ge2–F3", "group": "F", "length_ang": 1.809, "bond_order": 0.53, "charge": -0.62, "hydrogen_bonds_accepted": 0}, {"atoms": "Ge2–F4", "group": "F", "length_ang": 1.822, "bond_order": 0.53, "charge": -0.63, "hydrogen_bonds_accepted": 0}, {"atoms": "Ge2–O6", "group": "OH₂", "length_ang": 2.043, "bond_order": 0.37, "charge": -0.65, "hydrogen_bonds_accepted": 0}, {"atoms": "Ge2–O8", "group": "OH₂", "length_ang": 1.971, "bond_order": 0.43, "charge": -0.68, "hydrogen_bonds_accepted": 0}, {"atoms": "Ge2–O9", "group": "OH", "length_ang": 1.816, "bond_order": 0.69, "charge": -0.91, "hydrogen_bonds_accepted": 0}]}], "barrier": {"at_25_C_kJ_per_mol": {"ωB97M-V": 189.7, "PBE0-D3(BJ)": 186.6, "r²SCAN-D4": 165.2, "LC-ωPBE-D3(BJ)": 198.1, "ωB97M-V in C-PCM": 195.4}, "range_over_the_methods_kJ_per_mol": 32.9, "that_range_as_percent_of_ωB97M-V's_barrier": 17, "by_ωB97M-V_it_runs": "from the separate reactants to saddle 2", "its_parts_by_ωB97M-V_kJ_per_mol": {"energy_in_a_vacuum": 299.5, "the_continuum": -159.1, "zero_point_energy": 0.4, "thermal_enthalpy": -4.0, "minus_T_times_entropy": 53.0}, "the_same_rise_by_the_structures'_B3LYP-D4_kJ_per_mol": 213.8}, "rates": [{"celsius": 25, "barrier_by_ωB97M-V_kJ_per_mol": 189.7, "log10_of_the_rate_per_second_in_pure_water": {"ωB97M-V": -20.4, "PBE0-D3(BJ)": -19.9, "r²SCAN-D4": -16.1, "LC-ωPBE-D3(BJ)": -21.9, "ωB97M-V in C-PCM": -21.4}}, {"celsius": 80, "barrier_by_ωB97M-V_kJ_per_mol": 200.0, "log10_of_the_rate_per_second_in_pure_water": {"ωB97M-V": -16.7, "PBE0-D3(BJ)": -16.3, "r²SCAN-D4": -13.1, "LC-ωPBE-D3(BJ)": -18.0, "ωB97M-V in C-PCM": -17.6}}, {"celsius": 160, "barrier_by_ωB97M-V_kJ_per_mol": 215.3, "log10_of_the_rate_per_second_in_pure_water": {"ωB97M-V": -13.0, "PBE0-D3(BJ)": -12.6, "r²SCAN-D4": -10.1, "LC-ωPBE-D3(BJ)": -14.0, "ωB97M-V in C-PCM": -13.7}}], "another_path": {"mechanism": "associative: the centre takes a new group, and the bond breaks afterwards", "points": ["the reactants' complex", {"point": "saddle 3", "what": "Between the two ends of its descents, Ge2–O7 forms and H16 moves from O7 to O6.", "unstable_mode_per_cm": "117i", "that_mode_mostly_changes": ["Ge2–O7"], "free_energy_at_25_C_kJ_per_mol": {"ωB97M-V": 61.6, "PBE0-D3(BJ)": 64.2, "r²SCAN-D4": 55.6, "LC-ωPBE-D3(BJ)": 66.9, "ωB97M-V in C-PCM": 62.1}, "energy_without_thermal_terms_by_ωB97M-V_kJ_per_mol": 12.8, "centre": "Ge2", "centre's_charge": 1.48, "centre's_neighbours": [{"atoms": "Ge2–Ge5", "group": "GeH₃, which leaves", "length_ang": 2.453, "bond_order": 0.9, "charge": 0.32}, {"atoms": "Ge2–F1", "group": "F", "length_ang": 1.792, "bond_order": 0.6, "charge": -0.56, "hydrogen_bonds_accepted": 1, "angle_from_the_leaving_atom": 106}, {"atoms": "Ge2–F3", "group": "F", "length_ang": 1.797, "bond_order": 0.59, "charge": -0.56, "hydrogen_bonds_accepted": 1, "angle_from_the_leaving_atom": 104}, {"atoms": "Ge2–F4", "group": "F", "length_ang": 1.779, "bond_order": 0.63, "charge": -0.57, "hydrogen_bonds_accepted": 0, "angle_from_the_leaving_atom": 108}, {"atoms": "Ge2–O7", "group": "OH₂", "length_ang": 2.46, "bond_order": 0.2, "charge": -0.74, "hydrogen_bonds_accepted": 0, "angle_from_the_leaving_atom": 177}]}, {"point": "intermediate 3", "what": "an adduct", "molecules": "Ge₂H₄OF₃⁻ + H₃O⁺ + 2 H₂O", "free_energy_at_25_C_kJ_per_mol": {"ωB97M-V": 21.2, "PBE0-D3(BJ)": 17.4, "r²SCAN-D4": 5.5, "LC-ωPBE-D3(BJ)": 19.7, "ωB97M-V in C-PCM": 18.8}, "energy_without_thermal_terms_by_ωB97M-V_kJ_per_mol": -33.7, "centre": "Ge2", "centre's_charge": 1.44, "centre's_neighbours": [{"atoms": "Ge2–Ge5", "group": "GeH₃, which leaves", "length_ang": 2.438, "bond_order": 0.91, "charge": 0.29}, {"atoms": "Ge2–F1", "group": "F", "length_ang": 1.881, "bond_order": 0.48, "charge": -0.66, "hydrogen_bonds_accepted": 0, "angle_from_the_leaving_atom": 97}, {"atoms": "Ge2–F3", "group": "F", "length_ang": 1.816, "bond_order": 0.56, "charge": -0.57, "hydrogen_bonds_accepted": 1, "angle_from_the_leaving_atom": 122}, {"atoms": "Ge2–F4", "group": "F", "length_ang": 1.923, "bond_order": 0.43, "charge": -0.63, "hydrogen_bonds_accepted": 1, "angle_from_the_leaving_atom": 91}, {"atoms": "Ge2–O6", "group": "OH", "length_ang": 1.831, "bond_order": 0.69, "charge": -0.81, "hydrogen_bonds_accepted": 1, "angle_from_the_leaving_atom": 128}], "imaginary_modes_counted_as_real_per_cm": ["10i"]}, {"point": "saddle 4", "what": "Between the two ends of its descents, Ge2–Ge5 breaks and H14 moves from O6 to Ge5.", "unstable_mode_per_cm": "1048i", "that_mode_mostly_changes": ["O6–H14", "Ge5–H14"], "free_energy_at_25_C_kJ_per_mol": {"ωB97M-V": 196.8, "PBE0-D3(BJ)": 188.5, "r²SCAN-D4": 165.1, "LC-ωPBE-D3(BJ)": 195.1, "ωB97M-V in C-PCM": 198.2}, "energy_without_thermal_terms_by_ωB97M-V_kJ_per_mol": 154.6, "centre": "Ge2", "centre's_charge": 1.63, "centre's_neighbours": [{"atoms": "Ge2–Ge5", "group": "GeH₄, which leaves", "length_ang": 2.741, "bond_order": 0.37, "charge": 0.5}, {"atoms": "Ge2–F1", "group": "F", "length_ang": 1.859, "bond_order": 0.48, "charge": -0.6, "hydrogen_bonds_accepted": 1, "angle_from_the_leaving_atom": 87}, {"atoms": "Ge2–F3", "group": "F", "length_ang": 1.776, "bond_order": 0.61, "charge": -0.57, "hydrogen_bonds_accepted": 0, "angle_from_the_leaving_atom": 103}, {"atoms": "Ge2–F4", "group": "F", "length_ang": 1.823, "bond_order": 0.52, "charge": -0.62, "hydrogen_bonds_accepted": 0, "angle_from_the_leaving_atom": 86}, {"atoms": "Ge2–O8", "group": "OH", "length_ang": 1.788, "bond_order": 0.75, "charge": -0.82, "hydrogen_bonds_accepted": 1, "angle_from_the_leaving_atom": 145}], "other_changing_bonds": [{"atoms": "Ge5–H14", "length_ang": 1.832, "bond_order": 0.41}, {"atoms": "O6–H14", "length_ang": 1.526, "bond_order": 0.16}]}, "the products' complex"], "barrier_at_25_C_kJ_per_mol": {"ωB97M-V": 196.8, "PBE0-D3(BJ)": 188.5, "r²SCAN-D4": 165.1, "LC-ωPBE-D3(BJ)": 195.1, "ωB97M-V in C-PCM": 198.2}}, "a_third_path": {"mechanism": "associative: the centre takes a new group, and the bond breaks afterwards", "points": ["the reactants' complex", "held point 1", "intermediate 1", {"point": "saddle 5", "what": "Between the two ends of its descents, Ge2–Ge5 breaks, H14 moves from O6 to Ge5, H15 moves from O8 to O9 and H20 moves from O9 to O6.", "unstable_mode_per_cm": "1160i", "that_mode_mostly_changes": ["O6–H14", "Ge5–H14"], "free_energy_at_25_C_kJ_per_mol": {"ωB97M-V": 201.0, "PBE0-D3(BJ)": 191.5, "r²SCAN-D4": 168.2, "LC-ωPBE-D3(BJ)": 197.3, "ωB97M-V in C-PCM": 198.7}, "energy_without_thermal_terms_by_ωB97M-V_kJ_per_mol": 164.5, "centre": "Ge2", "centre's_charge": 1.63, "centre's_neighbours": [{"atoms": "Ge2–Ge5", "group": "GeH₄, which leaves", "length_ang": 2.711, "bond_order": 0.4, "charge": 0.45}, {"atoms": "Ge2–F1", "group": "F", "length_ang": 1.838, "bond_order": 0.51, "charge": -0.62, "hydrogen_bonds_accepted": 0, "angle_from_the_leaving_atom": 86}, {"atoms": "Ge2–F3", "group": "F", "length_ang": 1.832, "bond_order": 0.51, "charge": -0.62, "hydrogen_bonds_accepted": 0, "angle_from_the_leaving_atom": 84}, {"atoms": "Ge2–F4", "group": "F", "length_ang": 1.782, "bond_order": 0.6, "charge": -0.58, "hydrogen_bonds_accepted": 0, "angle_from_the_leaving_atom": 104}, {"atoms": "Ge2–O8", "group": "OH", "length_ang": 1.778, "bond_order": 0.77, "charge": -0.84, "hydrogen_bonds_accepted": 1, "angle_from_the_leaving_atom": 145}], "other_changing_bonds": [{"atoms": "Ge5–H14", "length_ang": 1.839, "bond_order": 0.41}, {"atoms": "O6–H14", "length_ang": 1.468, "bond_order": 0.2}]}, "the products' complex"], "barrier_at_25_C_kJ_per_mol": {"ωB97M-V": 201.0, "PBE0-D3(BJ)": 191.5, "r²SCAN-D4": 168.2, "LC-ωPBE-D3(BJ)": 197.3, "ωB97M-V in C-PCM": 198.7}}, "net_reaction": {"about": "That bond's reaction with the neutral reagent, between separate molecules in the continuum with no explicit water, each at 1 mol/L but for water, which is pure. Against eight measured equilibria, ωB97M-V's net reactions are 28 kJ/mol (109%) too favourable for the four in which HF replaces a borate's OH, and 6 (47%) off on average for the rest.", "smiles": "O + [F][Ge]([F])([F])[GeH3] >> [GeH4] + [OH][Ge]([F])([F])[F]", "free_energy_at_25_C_kJ_per_mol": {"ωB97M-V": 29.9, "PBE0-D3(BJ)": 35.8, "r²SCAN-D4": 23.6, "LC-ωPBE-D3(BJ)": 27.6, "CCSD(T)": 28.1, "ωB97M-V in C-PCM": 16.8}, "energy_without_thermal_terms_by_ωB97M-V_kJ_per_mol": 48.5}, "starts_in_the_search": 7344, "series": ["Ge–GeH₃, with F or GeH₃ on the centre, in which what changes is the number of GeH₃ groups on the centre", "Ge–GeH₃, with H or F on the centre, in which what changes is the number of F groups on the centre", "Ge–GeH₃, with OH or F on the centre, in which what changes is the number of F groups on the centre", "MF₃–M′H₃, in which what changes is the elements M and M′", "GeF₃–GeH₃ with each etchant"], "structures_ang": {"the separate cluster": ["F 1.887 1.562 -0.056", "Ge 0.202 1.030 0.080", "F -0.548 2.131 -1.088", "F -0.244 1.844 1.590", "Ge -0.272 -1.377 -0.111", "H 0.191 -1.728 -1.524", "H 0.566 -1.997 1.006", "H -1.783 -1.465 0.104"], "the reactants' complex": ["F 2.695 -0.510 0.586", "Ge 1.891 -1.292 -0.795", "F 0.974 -2.542 0.077", "F 3.234 -2.285 -1.377", "Ge 0.671 0.131 -2.400", "O -2.654 0.243 0.086", "O -0.860 2.303 0.415", "O 0.606 0.777 2.161", "O -1.104 -1.351 1.730", "H 1.198 -0.341 -3.755", "H 1.094 1.546 -2.010", "H -0.792 -0.204 -2.126", "H -2.074 1.042 0.152", "H -1.710 -0.862 1.121", "H -0.339 2.463 -0.387", "H -3.491 0.502 0.501", "H 1.445 0.493 1.761", "H -0.250 1.813 1.023", "H -0.557 -1.908 1.152", "H 0.021 -0.018 2.084"], "held point 1": ["F 1.867 -0.345 -1.165", "Ge 0.897 1.071 -1.630", "F -0.624 0.256 -2.057", "F 1.542 1.307 -3.263", "Ge 0.827 3.039 -0.145", "O -1.230 -3.097 0.361", "O -2.294 -0.557 0.144", "O -0.165 0.384 1.590", "O 1.180 -1.968 1.104", "H 1.844 2.719 0.946", "H 1.249 4.172 -1.083", "H -0.628 3.111 0.307", "H -1.691 -2.232 0.228", "H -1.233 -3.522 -0.510", "H -2.002 -0.283 -0.742", "H -1.612 -0.157 0.738", "H 0.371 -0.447 1.555", "H -0.237 0.611 2.529", "H 1.566 -1.609 0.287", "H 0.373 -2.453 0.805"], "intermediate 1": ["F 0.211 1.065 1.416", "Ge -0.477 1.494 -0.196", "F 0.663 2.651 -0.932", "F -1.392 2.893 0.592", "Ge -2.411 0.384 -1.205", "O 0.861 0.082 -0.959", "O 0.042 -2.327 -0.215", "O 3.391 0.413 -0.162", "O -0.725 -1.434 2.258", "H -1.898 -0.599 -2.260", "H -3.272 1.499 -1.809", "H -3.121 -0.324 -0.045", "H 1.807 0.206 -0.661", "H -0.220 -1.803 2.999", "H 0.591 -0.856 -0.714", "H -0.753 -2.563 -0.718", "H 3.923 0.864 -0.836", "H 3.435 0.994 0.614", "H -0.374 -0.530 2.137", "H -0.281 -2.110 0.696"], "saddle 1": ["F 0.121 -1.441 -2.277", "Ge 1.206 -1.294 -0.862", "F 1.629 -3.048 -0.773", "F 2.633 -0.890 -1.933", "Ge 1.813 -0.206 1.238", "O 0.460 1.091 -1.423", "O -2.409 0.012 0.708", "O -0.675 -1.950 0.211", "O -0.966 2.375 0.577", "H 2.806 0.908 0.888", "H 2.461 -1.296 2.104", "H 0.535 0.339 1.880", "H -0.431 2.531 1.372", "H -0.164 0.961 -2.153", "H -3.116 0.060 0.046", "H -1.955 0.885 0.663", "H -1.161 -2.625 -0.289", "H -1.331 -1.208 0.369", "H -0.051 1.575 -0.734", "H -1.404 3.220 0.389"], "intermediate 2": ["F -0.939 -0.489 2.907", "Ge -0.461 -0.703 1.147", "F -1.229 -2.350 0.964", "F -2.023 0.099 0.663", "Ge 1.913 -1.239 1.407", "O 0.188 1.472 1.160", "O -2.677 -0.565 -1.955", "O -0.139 -0.723 -1.020", "O 1.280 1.610 -1.344", "H 2.719 -0.395 0.410", "H 2.322 -0.911 2.852", "H 2.093 -2.738 1.118", "H 0.605 1.694 0.290", "H -0.577 2.065 1.242", "H -2.847 -0.208 -1.063", "H -2.880 0.164 -2.561", "H -0.999 -0.674 -1.516", "H 0.383 0.071 -1.291", "H 1.019 2.277 -1.999", "H 2.247 1.543 -1.412"], "saddle 2": ["F -1.041 -2.483 -0.378", "Ge -0.954 -0.712 -0.683", "F -2.717 -0.697 -0.925", "F -0.976 1.089 -0.617", "Ge -1.967 -0.451 2.724", "O -0.094 -0.756 -2.263", "O 2.117 1.330 0.168", "O 0.415 -0.676 0.665", "O 2.010 0.654 -2.319", "H -1.609 -0.495 4.267", "H -3.131 -1.524 2.747", "H -2.868 0.850 2.752", "H 1.147 0.074 -2.358", "H 0.061 -1.660 -2.587", "H 1.796 2.228 0.358", "H 2.990 1.264 0.591", "H -0.194 -0.577 1.523", "H 1.021 0.123 0.588", "H 2.103 0.987 -1.354", "H 1.891 1.430 -2.898"], "the products' complex": ["F 2.628 -0.702 0.898", "Ge 1.360 0.198 -0.033", "F 0.167 -1.098 0.376", "F 2.627 1.439 -0.449", "Ge -2.739 0.131 2.052", "O 1.026 1.142 1.749", "O -0.118 -1.409 -3.198", "O 1.846 -0.825 -1.645", "O 0.029 1.178 -0.786", "H -2.071 -1.081 2.722", "H -4.077 0.438 2.749", "H -1.822 1.362 2.194", "H 0.395 1.996 -1.158", "H 0.085 1.341 1.921", "H 1.356 0.656 2.526", "H -0.879 -0.844 -2.984", "H 2.534 -0.397 -2.184", "H 1.065 -1.054 -2.268", "H -0.431 -2.316 -3.045", "H -2.981 -0.154 0.562"], "saddle 3": ["F 1.472 0.720 0.606", "Ge 1.126 -0.019 -0.989", "F -0.625 -0.149 -1.369", "F 2.070 0.774 -2.272", "Ge 1.888 -2.345 -0.818", "O -1.752 2.502 0.679", "O 0.234 2.267 -1.166", "O -1.828 -1.680 0.735", "O -0.896 0.435 2.278", "H 3.355 -2.290 -0.381", "H 1.709 -2.960 -2.210", "H 0.985 -3.000 0.233", "H -1.533 1.758 1.296", "H -2.610 2.266 0.295", "H 0.911 2.915 -0.919", "H -0.496 2.389 -0.504", "H -1.246 -2.450 0.831", "H -1.552 -1.276 -0.108", "H -1.238 -0.362 1.808", "H 0.027 0.504 1.976"], "intermediate 3": ["F 1.370 -1.029 -2.179", "Ge 0.620 -1.057 -0.454", "F 1.747 0.299 -0.017", "F -0.164 -0.797 1.282", "Ge 1.125 -3.386 0.057", "O -0.925 -0.357 -1.144", "O -1.478 2.001 -0.276", "O 0.927 2.899 -0.394", "O -1.567 1.263 2.167", "H 1.734 -4.056 -1.182", "H -0.197 -4.056 0.460", "H 2.113 -3.388 1.233", "H -1.323 1.071 -0.682", "H -0.871 -0.358 -2.115", "H -1.606 1.805 0.727", "H -0.562 2.459 -0.354", "H 1.193 3.248 -1.259", "H 1.371 2.028 -0.314", "H -1.069 0.433 1.960", "H -2.437 0.977 2.486"], "saddle 4": ["F -1.497 -0.752 1.271", "Ge -0.967 -1.006 -0.492", "F -2.064 -2.397 -0.613", "F -0.261 -1.374 -2.132", "Ge 1.321 -2.127 0.517", "O 1.385 0.890 0.189", "O -0.138 1.420 2.369", "O -1.732 0.498 -1.081", "O 0.278 2.234 -1.903", "H 2.466 -2.079 -0.490", "H 1.619 -1.673 1.942", "H 0.442 -3.378 0.422", "H -0.750 0.696 2.125", "H 0.702 -0.468 0.048", "H -0.523 1.676 -1.780", "H -0.680 2.224 2.357", "H -2.203 0.957 -0.365", "H 0.891 1.239 0.978", "H 0.626 1.989 -2.774", "H 1.085 1.431 -0.589"], "saddle 5": ["F -0.616 -0.428 1.957", "Ge 0.291 0.848 0.994", "F 0.907 2.274 0.022", "F 0.739 1.673 2.508", "Ge -2.157 1.859 0.412", "O -1.157 -0.212 -1.546", "O 1.476 -2.807 1.228", "O 1.591 -0.219 0.417", "O 1.369 -0.526 -2.292", "H -1.871 2.616 1.714", "H -2.169 2.753 -0.825", "H -3.296 0.849 0.532", "H 2.108 -3.343 0.724", "H -1.030 0.617 -0.341", "H 1.642 -0.383 -1.353", "H 0.614 -3.216 1.050", "H 1.499 -1.154 0.743", "H -1.440 -1.088 -1.234", "H 1.733 0.226 -2.785", "H -0.233 -0.338 -1.925"]}, "run_times": ["search by a learned potential (OrbMol-v2) plus a model of solvation, 3 runs (12 to 20 atoms): 147 to 975 s each on 16 vCPUs (AMD EPYC).", "convergence of saddles, with the descents to their ends, by B3LYP-D4 in C-PCM water, in PySCF, 6 runs (20 atoms): 515 to 811 s each on 8 vCPUs (AMD EPYC).", "relaxation of the lowest candidates by B3LYP-D4 in C-PCM water, in PySCF, 7 runs (20 atoms): 52 to 490 s each on 8 vCPUs (AMD EPYC, Intel Xeon).", "vibrations by B3LYP-D4 in C-PCM water, in PySCF, 12 runs (20 atoms): 358 to 696 s each on 16 vCPUs (AMD EPYC, Intel Xeon).", "def2-TZVPD single points in PySCF, in four functionals in SMD water, and in ωB97M-V also in C-PCM and a vacuum, 18 runs (3 to 20 atoms): 18 to 722 s each on 4 vCPUs (AMD EPYC, Intel Xeon).", "search by a learned potential (OrbMol-v2) plus a model of solvation, 4 runs (3 to 8 atoms): 10 to 92 s each on 4 vCPUs (AMD EPYC).", "relaxation of the lowest candidates by B3LYP-D4 in C-PCM water, in PySCF, 5 runs (3 to 12 atoms): 17 to 133 s each on 4 vCPUs (AMD EPYC).", "vibrations by B3LYP-D4 in C-PCM water, in PySCF, 5 runs (3 to 12 atoms): 7 to 235 s each on 4 vCPUs (AMD EPYC, Intel Xeon)."]}